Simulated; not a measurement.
{"formula": "Na2Cl3F6", "space_group": "C2/c", "property": "orbital make-up of the electronic states", "method": {"name": "r²SCAN, with Löwdin's projections of the states", "program": "our DFT code", "known_error": "In our tests on 61 crystals, our DFT code and VASP agreed within 0.05 eV on a centre and 1 point on a share nine times in ten, but another choice of orbitals often changes a share by 10 to 60% of itself, and typically moves a centre by 0.1 eV, or by 0.3 for an early metal's d and 0.7 for a metal's p."}, "notes": ["Our DFT code projects the states on free atoms' orbitals, made orthogonal by Löwdin's method, and our own script averages over energy, so counts and shares are approximate.", "A shell's centre is the mean energy of the middle 80% of its filled states, over all its element's atoms, and its marks are the means around their 10% and 90% points. Its count includes its share of the bonds, so a formally empty shell has one too.", "What a shell has below the lowest energy that is counted, as in the 2s bands of N, O and F, is left out, so its count can be short.", "Energies are from the valence-band top, and states are counted down to −12 eV. A shell may have gaps between its marks, so its centre is a mean and needn't be a level. Weight in a distant band can pull a mark far out, and the centre too.", "The shares of the highest filled and the lowest empty state are means over any states that are degenerate with them. Those within 0.3 eV can differ, since a flatter band nearby can outweigh that state.", "The rest of the states lies in shells that aren't named, such as most elements' outer s, or in no orbital, as between the atoms. Most metals' empty p shells aren't projected on, so their neighbours' counts and shares take in part of that weight.", "The remaining notes are on the crystal's structure and ground state.", "r²SCAN can choose the wrong magnetic order, or give one to a crystal that really has none."], "caution": "The crystal's structure or ground state is in some doubt; see the notes after the results.", "values": {"filled_shells": {"Cl 3p": {"electrons_per_atom": 4.4, "centre_eV": -2.59, "lower_mark_eV": -6.3, "upper_mark_eV": -0.4}, "F 2p": {"electrons_per_atom": 5.4, "centre_eV": -3.35, "lower_mark_eV": -5.9, "upper_mark_eV": -1.5}}, "shares_within_0.3_eV_of_the_valence_band_top_percent": {"Cl 3p": 73, "F 2p": 26}, "shares_within_0.3_eV_of_the_conduction_band_bottom_percent": {"Cl 3p": 77, "F 2p": 22, "the rest": 1}, "shares_of_the_highest_filled_state_percent": {"Cl 3p": 76, "F 2p": 24}, "shares_of_the_lowest_empty_state_percent": {"Cl 3p": 75, "F 2p": 24, "the rest": 1}, "other_spins_edge_below_the_valence_band_top_eV": 0.05, "other_spins_edge_above_the_conduction_band_bottom_eV": 3.12, "top_and_bottom_have_opposite_spins": true}, "structure": {"cell": {"a": 9.301, "b": 6.865, "c": 12.589, "beta": 105.34}, "sites": [["Na", "8f", 0.0607, 0.2482, -0.0015], ["Cl", "4e", 0, 0.0446, 0.25], ["Cl", "8f", 0.1606, 0.4261, 0.7514], ["F", "8f", 0.039, 0.0408, 0.4007], ["F", "8f", 0.1022, 0.4738, 0.6035], ["F", "8f", 0.2146, 0.3738, 0.8985]], "relaxed_in": "r²SCAN", "starting_structure": "a calculated one from the Alexandria database"}, "ground_state": {"method": "r²SCAN", "program": "our DFT code", "energy_above_hull_meV_per_atom": 40, "magnetic_order": "ferromagnetic", "kind_of_order_is_decided_in_this_method": false}, "notes_on_the_results": {"notes": ["The remaining notes are on the crystal's structure and ground state.", "The magnetic order is undecided, since the lowest states are too close to rank with confidence.", "In r²SCAN, a gap as narrow as this crystal's is often half the real one, or less."]}, "run_times": {"this_property": ["Our DFT code, r²SCAN single point with density of states (22 atoms, 108 k-points, 500-point k-mesh for the density of states, spin-polarised): 3.1 min on 16 vCPUs (Intel Xeon)."]}}